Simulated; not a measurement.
{"formula": "Pb2Bi2Te5", "space_group": "P-3m1", "property": "surface energy and work function", "of": {"face": "(1 0 -1 1)", "termination": "half a plane of Te, with Te at 0.50 Å and Te at 0.92 Å beneath it as cut"}, "method": {"name": "r²SCAN+rVV10 on a slab", "program": "dft", "known_error": "In our r²SCAN tests, work functions were 0.2 eV too low on average and up to 0.7 (37 faces of 16 crystals), and five elements' mean surface energies within 21% of measurement; compounds' are untested."}, "notes": ["The surface stress is rough: in our test on one face of a metal, it went from 0.8 to 1.9 N/m with the mesh and the thickness.", "Layers, chains or molecules can stay where the learned potential left them, with forces under the limit, so the outer atoms' moves are unsure.", "The cut leaves half of one plane on each side, and a face that ends in a whole plane can have very different values.", "The cut breaks 6.0 Bi–Te (3.07 to 3.26 Å) and 2.4 Pb–Te (3.02 Å) bonds per nm², besides 4.8 Pb–Te (3.61 Å) contacts, for the two new faces together.", "The slab is bare and stoichiometric. A learned potential (PET-OMat) chose its cut and starting positions, from which r²SCAN+rVV10 relaxed it, with its middle held. A reconstruction may have been missed, and no other thickness was tried.", "The values leave out spin–orbit coupling."], "caution": "The crystal's structure or ground state is in some doubt; see the notes after the results.", "values": {"surface_energy_J_per_m2": 0.55, "work_function_eV": 4.73, "tensile_surface_stress_averaged_over_directions_N_per_m": 0.9, "outer_atoms_move_out_from_slab_middle_A": {"Te": -0.01}}, "structure": {"cell": {"a": 4.455, "c": 18.454}, "sites": [["Pb", "2c", 0, 0, 0.3368], ["Bi", "2d", "1/3", "2/3", 0.1081], ["Te", "1a", 0, 0, 0], ["Te", "2d", "1/3", "2/3", 0.4227], ["Te", "2d", "1/3", "2/3", 0.8005]], "relaxed_in": "r²SCAN+rVV10", "starting_structure": "a calculated one from the Materials Project", "slab": {"atoms": 54, "thickness_A": 11.3, "surface_cell": {"a": 4.45, "b": 37.71, "gamma": 90.0}}}, "ground_state": {"method": "r²SCAN+rVV10", "program": "dft", "energy_above_hull_meV_per_atom": 68, "magnetic_order": "none"}, "notes_on_the_results": {"notes": ["Another cut of this face gives 0.51 J/m², as the mean of its two sides.", "Another cut of this face gives 0.55 J/m², as the mean of its two sides.", "The remaining notes are on the crystal's structure and ground state.", "Another structure of this formula, one from Alexandria in space group P-3m1 too but with its atoms arranged differently, lies 60 meV per atom below the crystal.", "The ground state's bands, in r²SCAN+rVV10, touch or overlap only slightly, and that functional can close a real gap.", "Spin–orbit coupling takes the ground state's density of states at the Fermi level from 0.07 to 0.04 per eV per atom."]}, "run_times": {"this_property": ["The learned potential PET-OMat, first guess at the structure, which DFT may not use (9 atoms): 8 s on 4 vCPUs (AMD EPYC).", "The learned potential PET-OMat, screening and relaxations of candidate slabs, 3 runs (at most 128 atoms): from 73 s (1 face) to 6.3 min (14 faces) on 16 vCPUs (AMD EPYC), summing to 8.8 min.", "r²SCAN+rVV10 relaxation in a fixed cell, 7 runs (cell with vacuum): from 8 s (9 atoms, 81 k-points, 4 steps) to 3.7 min (54 atoms, 9 k-points, 14 steps) on 16 vCPUs (AMD EPYC), summing to 9.6 min.", "r²SCAN+rVV10 single point, 2 runs (9 atoms, 169 k-points, cell with vacuum): 15 to 23 s each on 4 vCPUs (AMD EPYC).", "r²SCAN+rVV10 single point, 10 runs: from 12 s (9 atoms, 676 k-points) to 2.2 min (54 atoms, 26 k-points, cell with vacuum) on 16 vCPUs (AMD EPYC), summing to 11 min.", "r²SCAN+rVV10 single point with band energies (9 atoms, 169 k-points, bands at 16 k-points, cell with vacuum): 12 s on 16 vCPUs (AMD EPYC).", "Together these used 7.9 vCPU-hours.", "These runs were for 7 cuts of its faces together."]}}